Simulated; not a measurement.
{"formula": "Cu2GaBS4", "space_group": "I-4", "property": "surface energy and band edges", "of": {"face": "(1 0 2)", "terminations": ["S, with Cu2GaBS2 at 0.20 Å beneath it as cut", "S, with Cu2GaBS2 at 0.18 Å beneath it as cut"]}, "method": {"name": "r²SCAN on a slab, with HSE06 for the band edges that are marked so", "program": "dft", "known_error": "In our tests on ten faces, ionisation energies were on average 0.4 eV off in HSE06 and 0.8 in r²SCAN, and up to 1.1 and 1.7 too low (MgO), and seven faces' affinities 0.3 and 0.4 eV off on average, and up to 0.9 and 1.2; the surface energy is untested."}, "notes": ["The band edges are the crystal's own, and leave out the face's states in the gap, which either side may hold.", "The cut breaks 5.5 Cu–S (2.26 to 2.32 Å), 2.7 B–S (1.95 Å) and 2.7 Ga–S (2.29 Å) bonds per nm², for the two new faces together.", "The slab's two sides differ, so its energy and stress are their means, and any pair of numbers is in the order of the terminations.", "The slab is bare and stoichiometric. A learned potential (PET-OMat) chose its cut and starting positions, from which r²SCAN relaxed it, with its middle held. A reconstruction may have been missed.", "The remaining notes are on the crystal's structure and ground state.", "r²SCAN puts Cu's and Ag's filled d levels too high, so such a compound's gap is typically 0.6 to 1.1 eV too narrow, and can close."], "values": {"mean_surface_energy_J_per_m2": 0.53, "ionisation_energy_eV": [5.46, 5.43], "electron_affinity_eV": [3.26, 3.24], "ionisation_energy_hse06_eV": [6.09, 6.06], "electron_affinity_hse06_eV": [3.01, 2.99], "filled_surface_states_above_valence_top_eV": 0.27, "empty_surface_states_below_conduction_bottom_eV": 0.85, "mean_tensile_surface_stress_averaged_over_directions_N_per_m": 0.2, "outer_atoms_move_out_from_slab_middle_A": [{"S": 0.13}, {"S": 0.33}]}, "structure": {"cell": {"a": 5.138, "c": 9.851}, "sites": [["Cu", "2a", 0, 0, 0], ["Cu", "2c", 0, 0.5, 0.25], ["Ga", "2b", 0, 0, 0.5], ["B", "2d", 0, 0.5, 0.75], ["S", "8g", 0.2185, 0.2778, 0.8627]], "relaxed_in": "r²SCAN", "starting_structure": "a calculated one from the Open Quantum Materials Database", "slab": {"atoms": 72, "thickness_A": 16.0, "surface_cell": {"a": 5.14, "b": 14.23, "gamma": 90.0}}}, "ground_state": {"method": "r²SCAN", "program": "dft", "energy_above_hull_meV_per_atom": 9, "magnetic_order": "none"}, "run_times": {"this_property": ["The learned potential PET-OMat, first guess at the structure, which DFT may not use (8 atoms): 12 s on 4 vCPUs (Intel Xeon).", "The learned potential PET-OMat, screening and relaxations of candidate slabs, 3 runs (at most 128 atoms): from 79 s (1 face) to 4.7 min (14 faces) on 16 vCPUs, summing to 7.9 min.", "r²SCAN single point, 9 runs (cell with vacuum): from 14 s (24 atoms, 16 k-points) to 47 s (72 atoms, 8 k-points) on 16 vCPUs (AMD EPYC), summing to 4.0 min.", "r²SCAN single point, 6 runs: from 10 s (8 atoms, 112 k-points) to 30 s (48 atoms, 3 k-points, cell with vacuum) on 4 vCPUs (AMD EPYC), summing to 94 s.", "r²SCAN relaxation in a fixed cell, 6 runs (cell with vacuum): from 16 s (24 atoms, 12 k-points, 5 steps) to 85 s (72 atoms, 8 k-points, 6 steps) on 16 vCPUs (AMD EPYC), summing to 3.4 min.", "r²SCAN single point with band energies, 3 runs (cell with vacuum): from 42 s (40 atoms, 16 k-points, bands at 20 k-points) to 2.0 min (72 atoms, 8 k-points, bands at 22 k-points) on 16 vCPUs (AMD EPYC), summing to 3.5 min.", "r²SCAN single point with band energies, 2 runs (8 atoms, bands at 1 k-point): 6 s (75 k-points) and 8 s (4×4×4 k-mesh) on 4 vCPUs (AMD EPYC).", "HSE06 single point with band energies (8 atoms, 75 k-points, bands at 5 k-points): 17 s on 16 vCPUs (AMD EPYC).", "HSE06 single point, 3 runs (cell with vacuum): from 2.8 min (24 atoms, 6 k-points) to 6.1 min (48 atoms, 3 k-points) on 16 vCPUs (AMD EPYC), summing to 12 min.", "Together these used 8.5 vCPU-hours.", "These runs were for 3 cuts of its faces together."]}}